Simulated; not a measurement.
{"formula": "NbCo2", "space_group": "P6_3/mmc", "property": "relaxed structure and formation energy", "method": {"name": "r²SCAN", "program": "dft", "known_error": "On magnetic metals in our tests, it missed measured formation enthalpies by 0.08 eV per atom and volumes by 2% on average."}, "notes": ["A learned potential took the relaxation's first steps, and DFT finished it. No distortion of lower symmetry was looked for, except any that an order of spins or orbitals brings, so the crystal may be unstable against one.", "The hull is built from a list of measured and predicted phases of these elements, in the same method. Most of those were relaxed by a learned potential and then loosely by DFT, which in a few left the potential's cell as it was.", "In our tests the cohesive energies of 22 transition metals missed by 0.4 eV per atom on average, and a compound carries its elements' errors in proportion.", "The states at the Fermi level are averaged over about 0.1 eV.", "A label such as Co1 counts that element's sites, in the structure's order.", "The formation energy is relative to bcc Nb and ferromagnetic fcc Co (lower in r²SCAN than its usual form).", "The relaxed crystal is itself among the listed phases, one from the Materials Project.", "r²SCAN puts the magnetic metals Cr, Fe and Co too low in energy beside many of their compounds, so one that has been made can seem unstable, most of all where that element is among its competing phases. In our tests, the formation energies of CoSb, Co₂P, Zr₂Co, HfCo₂, FeGe, FeSi and Cr₃Si lay about 0.1 to 0.2 eV per atom above measured ones, but those of Pt's alloys with Cr or Fe (CrPt₃, FePt, FePt₃ and Fe₃Pt) lay about as far below.", "r²SCAN can give a metal moments that are too large, or that the real one lacks, and can choose the wrong order."], "values": {"formation_energy_eV_per_atom": -0.068, "energy_above_hull_meV_per_atom": 17, "cohesive_energy_eV_per_atom": 5.36, "band_gap_eV": 0.0, "states_at_fermi_level_per_eV_per_atom": 1.17, "unenhanced_sommerfeld_coefficient_mJ_per_K2_per_mol_of_atoms": 2.77, "density_g_per_cm3": 8.91, "volume_Å3_per_atom": 13.09, "magnetic_order": "ferromagnetic", "kind_of_order_is_decided_in_this_method": true, "net_moment_μB_per_formula_unit": 3.81, "dimensions_of_bonding": 3, "is_polar": false, "nearest_neighbours_Å": {"Co–Co": 2.36, "Nb–Co": 2.8}, "neighbours": {"Nb": "12 Co (3 at 2.80, 3 at 2.81 and 6 at 2.83 Å) and 4 Nb (3 at 2.92 and 1 at 3.01 Å)", "Co1": "6 Co at 2.42 Å and 6 Nb at 2.81 Å [icosahedron]", "Co2": "6 Co (2 at 2.36, 2 at 2.42 and 2 at 2.43 Å) and 6 Nb (2 at 2.80 and 4 at 2.83 Å) [icosahedron]"}, "lowest_mixture_of_other_formulas": [{"formula": "NbCo", "space_group": "Pm-3m", "share_of_atoms": 0.667, "formation_energy_eV_per_atom": -0.127, "structure_is_from": "the Materials Project"}, {"formula": "Co", "share_of_atoms": 0.333}], "energy_above_that_mixture_meV_per_atom": 17}, "measured": ["Measured on Co2Nb (MgCu2 type, Fd-3m): Sommerfeld coefficient 6.3 mJ/(K²·mol of atoms).", "Measured on Co2Nb (MgCu2 type, Fd-3m): band gap 0 eV (a metal, no gap).", "Measured on NbCo2 (Fd-3m): formation enthalpy -13.7 kcal/mol (298 K).", "Measured on NbCo2 (Fd-3m): volume 12.95 Å³/atom (diffraction)."], "structure": {"cell": {"a": 4.792, "c": 7.901}, "sites": [["Nb", "4f", "1/3", "2/3", 0.0598], ["Co", "2a", 0, 0, 0], ["Co", "6h", 0.8309, 0.6618, 0.25]], "relaxed_in": "r²SCAN", "before_relaxation": {"source": "a calculated one from the Materials Project", "space_group": "P6_3/mmc", "cell": {"a": 4.782, "c": 7.765}, "sites": [["Nb", "4f", "1/3", "2/3", 0.0641], ["Co", "2a", 0, 0, 0], ["Co", "6h", 0.8313, 0.6626, 0.25]]}}, "notes_on_the_results": {"notes": ["Another structure of this formula, a measured one (COD 1525052) in space group Fd-3m, lies 1 meV per atom below the crystal, which counts as a tie, and has nearly the same volume."]}, "run_times": {"relaxation_and_ground_state": ["r²SCAN single point, 6 runs (12 atoms): from 9 s (320 k-points, light settings) to 57 s (320 k-points, spin-polarised, light settings) on 4 vCPUs, summing to 3.2 min.", "r²SCAN single point, 9 runs (spin-polarised): from 22 s (12 atoms, 320 k-points, light settings) to 11 min (24 atoms, 160 k-points, light settings) on 16 vCPUs (AMD EPYC), summing to 28 min.", "r²SCAN relaxation, 3 runs (spin-polarised): from 77 s (12 atoms, 320 k-points, 9 steps) to 3.8 min (24 atoms, 128 k-points, 11 steps) on 16 vCPUs (AMD EPYC), summing to 7.0 min.", "r²SCAN single point with band energies (12 atoms, 847 k-points, bands at 138 k-points, spin-polarised): 83 s on 16 vCPUs (Intel Xeon).", "Together these used 9.8 vCPU-hours."]}}